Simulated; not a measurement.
{"formula": "Mo2Pd6Pt", "space_group": "C2/m", "property": "optical response and colour of a metal", "method": {"name": "r²SCAN", "program": "dft", "known_error": "In our tests on 21 metals, its reflectance near 633 nm missed the measured one by 4 percentage points in the median, but by 19 to 28 in copper, TiN and AuAl₂, and in an earlier test by 38 in VN."}, "notes": ["The spectrum is that of independent particles, without local fields or spin–orbit coupling. The free electrons' damping isn't calculated, but taken as 0.1 eV. The transitions between bands are smeared by 0.1 eV, and their lifetimes, which would smooth peaks and dips, are left out.", "A reflectance is a flat surface's at normal incidence, and the colour is that of its mirror reflection in daylight. They and ε are means over polarisations. The film is free-standing and has that mean ε, and the sunlight is AM1.5G. The sphere is far smaller than the wavelength, and a value for a range is a mean over photon energy.", "The lowest plasmon is taken as the first energy at which ε₁ rises through zero with an ε₂ under 2, or under 5 if that zero is sharp. The strongest peak of energy loss can lie far higher. Over 8 eV ε₁ often grazes zero, so the plasmon can be many eV wide, and another zero could have counted. Its energy hasn't been tested against measurement."], "values": {"unscreened_plasma_energy_of_free_electrons_eV": 3.35, "least_unscreened_plasma_energy_over_polarisations_eV": 2.82, "polarisation_of_plasmon_and_onset": "in the direction in which the crystal conducts best", "lowest_plasmon_eV": 8.8, "interband_onset_eV": null, "reflectance_percent": {"450 nm": 68, "550 nm": 67, "633 nm": 66, "650 nm": 66}, "permittivity_at_633_nm": {"ε1": -4.2, "ε2": 41}, "interband_ε2": {"0.5 eV": 124, "0.75 eV": 85, "1 eV": 63, "1.25 eV": 51, "1.5 eV": 43, "2 eV": 40, "3 eV": 22, "5 eV": 5.9}, "plasmonic_quality_−ε1/ε2_at_633_nm": 0.1, "colour_CIELAB": {"L*": 86, "a*": -1, "b*": -1, "C*": 1}, "sunlight_absorbed_by_an_opaque_piece_percent": 31, "daylight_through_a_10_nm_film_percent": 10, "width_of_hyperbolic_range_eV": 0.0, "absorption_of_a_small_sphere_in_water_um2_per_um3": {"400 to 700 nm": 7.9, "700 to 1350 nm": 2.9}, "mean_interband_ε2_from_800_to_2500_nm": 69}, "structure": {"cell": {"a": 11.716, "b": 3.93, "c": 6.162, "beta": 108.53}, "sites": [["Mo", "4i", 0.447, 0, 0.6561], ["Pd", "4i", 0.1075, 0, 0.6649], ["Pd", "4i", 0.2197, 0, 0.337], ["Pd", "4i", 0.3372, 0, 0.0042], ["Pt", "2a", 0, 0, 0]], "relaxed_in": "r²SCAN", "starting_structure": "a calculated one from the Alexandria database"}, "ground_state": {"method": "r²SCAN", "program": "dft", "energy_above_hull_meV_per_atom": 50, "magnetic_order": "none"}, "notes_on_the_results": {"notes": ["The free electrons' plasma energy is 3.35 eV (4.0 along b, 3.1 at 8° from a and 2.8 nearly perpendicular to the ab plane). The plasmon is given for light polarised in the direction in which the crystal conducts best. With the transitions between bands, the lowest plasmon lies at 8.80 eV, where that polarisation's ε₁ rises through zero and ε₂, with the free electrons' part, is 1.9.", "For light polarised in the direction in which the crystal conducts best, the ε₂ of the transitions between bands is already over 1 at 0.3 eV, the lowest energy that is looked at, so no onset is given. A clear window, in which it stays under 1 just above the plasmon, is looked for only where the plasmon lies under 5 eV.", "At 633 nm, by axis, ε is −10 + 45i nearly perpendicular to the ab plane, −5.7 + 34i along b and 3.1 + 45i at 9° from a. Depending on the polarisation, the reflectance runs from 65 to 68%, a contrast of 3 points.", "The absorption of a small sphere of it in water has no strong, clear peak between 0.5 and 5 eV, but rises to 83 μm² per μm³ by 5 eV. The sphere's plasmon needs ε₁ near −3.5 and a small ε₂.", "From 0.3 eV, the lowest energy that is looked at, to 2.13 eV, ε₁ is negative for one polarisation and positive for another. But to count as hyperbolic it has to be larger in size than ε₂ in both, and no such range is 0.05 eV wide. Within that stretch it comes nearest at 1.45 eV, where ε is −7.8 + 42i along b and 7.7 + 41i at 36° from a."]}, "run_times": {"this_property": ["r²SCAN single point with independent-particle optics (9 atoms, 525 k-points, 166 bands, k·p interpolation between the k-points): 75 s on 16 vCPUs (AMD EPYC)."]}}